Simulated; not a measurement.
{"material": "amorphous Ta₄₃Si₂₅Zr₁₉Al₁₃ oxide", "family": "amorphous high-κ oxides", "design": {"base": "Ta", "second": "Si", "second_percent": 25, "third": "Al", "third_percent": 13, "fourth": "Zr", "fourth_percent": 19, "nitrogen": 0}, "nominal_atomic_percent": {"Al": 4.13, "O": 68.25, "Si": 7.94, "Ta": 13.65, "Zr": 6.03}, "method": "One cell of this glass, which learned potentials quenched from the melt and DFT then relaxed. One cell's values scatter about the glass's. Springs kept the hot anions from pairing. So fast a quench leaves more disorder than a real glass has, and the composition may really crystallise or unmix. VASP then calculated the cells in r²SCAN+rVV10 at one k-point, without spin. A cell counts as relaxed if no force is over 0.15 eV/Å. A learned potential proposes how the ions follow a strain or a field, and directions in which it slides are pinned. That can leave one cell's modulus a fifth too high. The moduli are Voigt's averages, an upper bound. Neighbours are counted within 1.32 times the cation's usual distance to its three nearest anions, and their means are over the cations. The mean bond length averages each kind of bond's median. The formation energy is from the elements' crystals and molecules, whose runs had their own cutoff and k-meshes, with no correction. The electrons' responses are plain r²SCAN's. The spectrum is of independent electrons on a finer mesh, with the empty bands raised by HSE06's shift. Tauc's line is fitted where α is 30,000 to 200,000 per cm, and no gap is given where it ends well below the cells' lowest transitions. The index is at 633 nm, from ε∞ in a finite field, with that spectrum's dispersion.", "check_against_measurements": {"summary": "Against measurements on dense films and bulk glasses of oxides and oxynitrides, this method's mean error, and its root-mean-square error in a change, were: density 1% low and 5% (45 cases); Young's modulus 18% low and 21% (29 cases); index 1% high and 3% (34 cases); dielectric constant κ 3% low and 37% (76 cases); Tauc gap 13% low and 23% (31 cases, and 1 with no value). Over amorphous materials of all sorts, they were 1% high and 2% for 50 bond lengths, and 1% high and 13% for 53 coordination numbers. No formation energy or thermal conductivity was compared.", "properties": {"density": {"bar": "met", "least_change_taken_as_resolved": "12%"}, "Young's modulus": {"bar": "missed, with an error in a change of 21% (23% among films), against a bar of 11% and 64% for predicting no change", "least_change_taken_as_resolved": "26%"}, "refractive index": {"bar": "missed, with an error in a change of 4.1% among films, against a bar of 3.5% and 19% for predicting no change", "least_change_taken_as_resolved": "7%"}, "dielectric constant κ": {"bar": "missed, with an error in a change of 37% (45% among films), against a bar of 15% and 90% for predicting no change", "least_change_taken_as_resolved": "57%"}, "Tauc gap": {"bar": "missed, with an error in a change of 23%, against a bar of 9% and 39% for predicting no change", "least_change_taken_as_resolved": "26%"}, "mean bond length": {"bar": "missed, with an error in a change of 2.7% among films, against a bar of 2% and 22% for predicting no change", "least_change_taken_as_resolved": "4%"}, "mean coordination number": {"bar": "missed, with an error in a change of 13% (15% among films), against a bar of 10% and 69% for predicting no change", "least_change_taken_as_resolved": "17%"}}}, "atoms_in_the_cell": {"Al": 4, "O": 69, "Si": 8, "Ta": 14, "Zr": 6}, "density_g_per_cm3": 5.351, "youngs_modulus_gpa": 95.925, "mean_coordination": 5.0, "mean_bond_length_angstrom": 1.89, "formation_energy_ev_per_atom": -3.135, "static_dielectric_constant": 11.662, "refractive_index": 1.893, "tauc_gap_ev": 5.056, "bulk_modulus_gpa": 69.245, "shear_modulus_gpa": 37.792, "electronic_dielectric_constant": 3.47, "hse06_gap_between_levels_at_gamma_ev": 4.924, "failures": [], "structure_from_the_learned_potential": {"cubic_cell_side_angstrom": 11.197, "positions_angstrom": {"Al": [[3.368, 9.391, 0.743], [2.935, 4.603, 6.72], [4.262, 7.403, 9.27], [6.154, 0.343, 5.663]], "O": [[7.449, 10.901, 1.78], [9.483, 2.421, 4.616], [0.801, 3.752, 0.841], [2.669, 4.741, 5.015], [9.916, 5.253, 0.021], [6.823, 2.912, 8.988], [1.637, 5.486, 7.36], [9.737, 3.757, 2.201], [4.012, 1.094, 9.244], [7.905, 0.247, 5.499], [0.288, 0.964, 10.239], [9.909, 8.175, 2.543], [4.654, 4.69, 7.334], [2.281, 10.402, 9.695], [9.77, 4.875, 7.735], [9.07, 1.5, 0.712], [1.098, 9.938, 5.204], [6.37, 0.847, 10.758], [3.712, 5.828, 2.193], [6.711, 9.509, 9.727], [5.477, 0.702, 4.122], [9.966, 8.409, 5.195], [10.008, 5.601, 4.805], [3.017, 2.861, 7.061], [5.17, 7.568, 7.606], [4.252, 9.867, 8.053], [5.217, 3.337, 3.898], [3.699, 8.558, 2.295], [2.044, 10.761, 3.15], [7.388, 2.203, 3.007], [6.148, 8.507, 1.326], [4.502, 10.738, 0.519], [6.34, 5.559, 1.083], [5.587, 1.419, 6.87], [9.851, 0.261, 3.152], [9.021, 9.549, 7.18], [6.143, 9.792, 6.197], [0.589, 1.775, 2.532], [4.12, 8.274, 10.813], [10.633, 10.47, 1.092], [2.642, 7.391, 8.785], [9.245, 2.05, 7.029], [0.617, 8.028, 7.311], [4.928, 6.039, 10.204], [4.765, 3.241, 10.412], [2.714, 3.341, 2.669], [8.882, 7.419, 8.964], [0.008, 5.842, 2.289], [0.198, 6.392, 9.322], [7.381, 4.494, 6.053], [11.112, 10.862, 7.916], [8.824, 0.377, 9.326], [10.44, 0.142, 5.512], [10.659, 9.18, 9.896], [5.027, 5.904, 4.627], [2.497, 0.341, 7.237], [1.495, 1.615, 5.181], [1.302, 7.492, 4.083], [7.348, 3.292, 0.341], [7.343, 7.413, 5.788], [1.671, 9.338, 0.755], [7.632, 5.328, 9.608], [0.621, 2.267, 7.624], [8.01, 9.35, 3.698], [3.841, 8.815, 5.564], [5.098, 1.928, 1.755], [8.463, 9.295, 0.256], [9.553, 2.847, 9.58], [2.597, 1.755, 0.618]], "Si": [[3.226, 11.0, 8.577], [1.682, 2.654, 1.654], [4.825, 8.988, 6.825], [10.723, 4.673, 1.274], [5.789, 1.985, 3.223], [1.875, 1.753, 6.762], [9.208, 1.184, 5.67], [1.297, 6.795, 8.214]], "Ta": [[9.147, 2.006, 2.468], [9.099, 9.846, 1.998], [7.941, 1.98, 10.293], [6.306, 4.636, 10.665], [6.5, 10.047, 0.35], [0.592, 10.293, 10.776], [10.484, 1.422, 8.73], [8.079, 9.053, 5.489], [0.632, 0.428, 3.983], [3.833, 4.615, 3.602], [4.426, 1.522, 0.078], [9.582, 5.764, 9.378], [11.005, 9.54, 6.594], [10.758, 6.974, 3.739]], "Zr": [[2.661, 8.957, 3.96], [6.005, 5.906, 6.239], [9.26, 4.142, 6.003], [5.0, 2.693, 8.136], [4.898, 6.961, 1.055], [8.69, 9.369, 9.31]]}}, "structure_relaxed_by_dft": {"cubic_cell_side_angstrom": 11.192, "positions_angstrom": {"Al": [[3.353, 9.382, 0.722], [2.937, 4.603, 6.718], [4.277, 7.39, 9.262], [6.154, 0.342, 5.674]], "O": [[7.419, 10.89, 1.778], [9.491, 2.416, 4.618], [0.809, 3.76, 0.839], [2.648, 4.716, 5.014], [9.918, 5.266, 0.025], [6.818, 2.926, 8.996], [1.643, 5.495, 7.351], [9.739, 3.765, 2.197], [4.019, 1.096, 9.237], [7.903, 0.244, 5.497], [0.3, 0.974, 10.231], [9.925, 8.196, 2.535], [4.652, 4.698, 7.335], [2.291, 10.392, 9.702], [9.765, 4.866, 7.729], [9.059, 1.485, 0.717], [1.101, 9.939, 5.174], [6.363, 0.835, 10.754], [3.657, 5.823, 2.192], [6.713, 9.501, 9.702], [5.469, 0.697, 4.133], [9.972, 8.424, 5.184], [10.001, 5.616, 4.8], [3.021, 2.862, 7.07], [5.178, 7.565, 7.606], [4.262, 9.875, 8.049], [5.218, 3.337, 3.897], [3.699, 8.55, 2.277], [2.059, 10.758, 3.125], [7.394, 2.185, 3.013], [6.156, 8.483, 1.32], [4.49, 10.725, 0.513], [6.296, 5.542, 1.128], [5.59, 1.424, 6.875], [9.838, 0.246, 3.159], [9.023, 9.545, 7.165], [6.15, 9.789, 6.204], [0.56, 1.778, 2.527], [4.133, 8.274, 10.797], [10.63, 10.489, 1.087], [2.656, 7.396, 8.78], [9.238, 2.035, 7.041], [0.627, 8.034, 7.313], [4.932, 6.024, 10.195], [4.758, 3.23, 10.421], [2.714, 3.313, 2.673], [8.873, 7.415, 8.933], [0.017, 5.857, 2.288], [0.202, 6.392, 9.319], [7.379, 4.479, 6.041], [11.086, 10.863, 7.92], [8.819, 0.388, 9.325], [10.45, 0.146, 5.513], [10.657, 9.163, 9.896], [5.009, 5.903, 4.622], [2.482, 0.34, 7.238], [1.517, 1.616, 5.163], [1.322, 7.489, 4.088], [7.334, 3.279, 0.363], [7.331, 7.409, 5.774], [1.657, 9.305, 0.755], [7.637, 5.334, 9.645], [0.61, 2.272, 7.595], [8.004, 9.346, 3.685], [3.844, 8.813, 5.568], [5.1, 1.914, 1.759], [8.462, 9.306, 0.243], [9.542, 2.864, 9.599], [2.58, 1.733, 0.62]], "Si": [[3.226, 10.998, 8.576], [1.672, 2.647, 1.652], [4.83, 8.987, 6.828], [10.729, 4.686, 1.276], [5.791, 1.979, 3.228], [1.88, 1.757, 6.749], [9.208, 1.179, 5.674], [1.305, 6.801, 8.213]], "Ta": [[9.166, 2.008, 2.476], [9.087, 9.851, 1.994], [7.932, 1.974, 10.301], [6.294, 4.633, 10.688], [6.486, 10.033, 0.34], [0.588, 10.287, 10.777], [10.48, 1.441, 8.73], [8.066, 9.053, 5.48], [0.64, 0.42, 3.978], [3.821, 4.608, 3.602], [4.414, 1.506, 0.086], [9.581, 5.76, 9.373], [11.006, 9.54, 6.587], [10.763, 6.991, 3.739]], "Zr": [[2.675, 8.956, 3.95], [6.009, 5.897, 6.231], [9.268, 4.149, 5.985], [5.0, 2.705, 8.14], [4.872, 6.961, 1.073], [8.694, 9.366, 9.291]]}}, "run_times": ["melt and quench on the learned potential PET-MAD-S 1.6 (with VASP's single points, to correct its pressure), 6 runs (100 to 101 atoms): 5,637 to 5,931 s each on 4 vCPUs (AMD EPYC).", "r²SCAN+rVV10 relaxation in VASP, 6 runs (100 to 101 atoms): 244 to 1,540 s each on 16 vCPUs (Intel Xeon).", "r²SCAN response to a field in VASP, 4 runs (100 to 101 atoms): 939 to 2,658 s each on 16 vCPUs (AMD EPYC, Intel Xeon).", "r²SCAN+rVV10 force constants in VASP, 4 runs (100 to 101 atoms): 423 to 735 s each on 16 vCPUs (AMD EPYC, Intel Xeon).", "r²SCAN+rVV10 elastic constants in VASP, 6 runs (100 to 101 atoms): 638 to 1,479 s each on 16 vCPUs (AMD EPYC, Intel Xeon).", "HSE06 levels in VASP, 4 runs (100 to 101 atoms): 164 to 193 s each on 16 vCPUs (AMD EPYC, Intel Xeon).", "r²SCAN optical spectrum in VASP, 4 runs (100 to 101 atoms): 430 to 681 s each on 16 vCPUs (AMD EPYC, Intel Xeon)."]}